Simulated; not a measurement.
{"property": "capture of carriers at a defect's level", "host": "α-quartz SiO₂", "formula": "SiO2", "space_group": "P3_221", "defect": "C on a site of O next to C on a site of Si", "symbol": "C_O–C_Si", "level": "(0/-1)", "method": "Every value is calculated by DFT, and not measured, in our plane-wave PAW DFT code. Each is under its method's name: the screened hybrid HSE06; DD-r²SCAN, which is r²SCAN with a share of 1/ε∞ = 0.417 of unscreened exact exchange; the middle-range hybrid HISS; or plain r²SCAN, whose gap is too narrow. The cell has 144 sites, on r²SCAN's lattice, with one mean-value k-point and smooth cutoffs centred on 510 eV (HSE06 and HISS) and 540 eV (DD-r²SCAN and r²SCAN). Each charge's start came from a search of many sites, shapes and spins in r²SCAN and HSE06, on an earlier build. HSE06 relaxed those starts. To find two states that a downhill path joins, one charge's structure is then given the other charge and relaxed. Each method relaxed both states at those spins, and followed each along the line through the minima, with closed shells kept unpolarised. Lower electronic states were searched for at both minima's structures, and not at the other points. The points take a looser SCF tolerance than the default, which moved a test's energy by under 0.2 meV. Where the carrier leaves its orbital on the defect, the difference of the two curves is extended as a straight line. Levels have Kumagai and Oba's correction (Phys. Rev. B 89, 195205), and count from that method's own band edges. The ions beyond the cell are added, as a second vibration that a point charge displaces, to the relaxation energies, Huang–Rhys factors, light, barriers and cross-sections. Cross-sections follow Alkauskas, Yan and Van de Walle (Phys. Rev. B 90, 075202), on each method's anharmonic curves. All take HSE06's electron–phonon coupling with the bands within 26 meV of the edge, uncorrected for the cell's charge, and a point charge's Sommerfeld factor at HSE06's harmonic mean mass. That analysis is by our own code. There is no spin–orbit coupling, dispersion term, vibrational entropy or narrowing of the gap by vibrations.", "lab_check": {"result": "This kind missed most of the marks that were set before it was compared with measurements. Only its levels passed. The figures are HSE06's, mostly for Si, Ge and GaN, and no gate oxide or silicon nitride was checked.", "levels": "Passed in HSE06 and DD-r²SCAN, and missed in the other two. 55 of 57 were found, and missed by 0.13 eV on average (10% of the gap), and by up to 0.67. DD-r²SCAN's missed by 0.13, HISS's by 0.18 and r²SCAN's by 0.28. Differences within a host missed by 0.14 eV, which is 90% of their mean size, though those over 0.2 eV had the right sign in 93% of pairs. The only three in oxides (Ga₂O₃ and ZnO) were all about 0.4 eV too shallow (34 to 71% of their depth). HSE06's gaps of GaN and AlN are 8% too narrow, and the other hybrids' 5 to 16% too wide. Oxides' gaps may be further off.", "relaxation_energies": "Missed. 20 were too large by 0.17 eV on average (53% of the measured mean), as an offset and not a factor, and the other hybrids' were larger still. In GaN about 0.07 eV of that comes from how the measured ones are defined. Changes within a host were good to 28%, and those over 0.1 eV had the right sign in 96% of pairs. Ten phonon energies were 37% too low, largely as they leave out the ions beyond the cell.", "light": "Missed. All 16 energies were too low, by 0.45 eV on average (17%; DD-r²SCAN's missed by 12% and HISS's by 11%) and by up to 1.3 in ZnO, though changes over 0.2 eV within a host all had the right sign. Ten widths in GaN were within 11% on average, but their order was unreliable.", "cross_sections": "Missed badly. 30 of 44 got a value. The 16 that release under three times their relaxation energy were off by a median factor of 10, and by up to 10⁵. The other 14 were off by a median factor of about 6,000, and by up to 10¹⁰ or more, nearly all too low, as were all 7 at attractive centres.", "barriers": "Missed. The cross-sections' own had a value for only 11, which missed by 0.02 eV on average, or as much as their size. Of the 16 classical barriers on the curves, 8 were under 0.1 eV, and the rest were 0.12 to 2.3 eV. So a high barrier or a small cross-section here doesn't show that the real capture is slow."}, "known_error": "A random sample, of 69 levels of 25 defects, was repeated in HSE06 in a cell about twice as large, at one k-point. In gaps over 2 eV the levels moved by 0.3% of the gap on average, the relaxation energies by 1.5% of their mean and the barriers by 5% of theirs. In narrower gaps those were 1.3%, 7% and 27%, the last mostly in a few cases. Cross-sections typically moved under twofold, but at worst by over 10⁵ (in Ge). By the later, fuller set of those repeats, about one in nine distances between the minima, and one in seven Huang–Rhys factors, moved by 10% or more. Searching 26 crossings in all coordinates changed their barriers by about 20% of their mean, and lowered 5 by over 0.1 eV. In a small cell, VASP's HSE06 repeated 172 sums of the two relaxation energies to 0.3% of their mean in the wider gaps, and to 0.5% in the narrower. In one more it ended in another electronic state, and was 55% higher. A barrier that rests on an extended curve is rough. Searching 61 defects again, with three times the random moves, found a lower state at 7 of their 183 stable charges (4%).", "definitions": "Q is the mass-weighted distance along the straight line from the higher charge's minimum (x = 0) to the lower's (x = 1). A charge's relaxation energy is its energy at the other's structure above its own minimum. Its phonon energy is from the cell's curvature along Q about that minimum, and its Huang–Rhys factor counts the phonons in its relaxation. A barrier on the curves is the least classical energy at which the two states meet, with the carrier at its band's edge. Tunnelling or a crossing off the line can make a real activation energy far lower, and a repulsive centre's field adds to it. Marcus's is (released − λ)²/4λ, for the mean relaxation energy λ, where the two are within twofold. A capture is inverted if it releases more than the final charge's relaxation energy. Light's energies are vertical ones, between the level and that band's edge. They're given where they lie in the gap and both charges keep the carrier on the defect, and don't show that it glows. A width is at half height, for a Gaussian. It takes one vibration along the line for all those in the cell, and so is narrower than they would give wherever soft and stiff ones both take part. A cross-section is for direct capture by many phonons alone, into one final structure, and is the coefficient over √(3kT/m), with the density-of-states mass. It leaves out capture through excited or hydrogen-like states, other vibrations, Auger capture and light, so a real one can be far larger. The carrier is taken to be in its band, though many oxides trap holes by themselves. A host's atom between the sites, with an empty site beside it, has sometimes just swung aside by about 1 Å, with its bonds whole. A small v is a vacancy.", "notes_with_values_in_HSE06_unless_they_name_another_method": ["Some of these results are doubtful; see the notes after them."], "band_gap_eV": {"HSE06": 7.82, "DD-r²SCAN": 10.58, "HISS": 8.97, "r²SCAN": 6.61}, "level_above_valence_band_eV": {"HSE06": 7.26, "DD-r²SCAN": 8.96, "HISS": 8.02, "r²SCAN": 6.25}, "distance_between_the_minima_u½Å": {"HSE06": 4.66, "DD-r²SCAN": 4.89, "HISS": 4.82, "r²SCAN": 4.51}, "longest_move_of_an_atom_Å": {"HSE06": 0.69, "DD-r²SCAN": 0.71, "HISS": 0.7, "r²SCAN": 0.66}, "part_of_each_relaxation_energy_from_ions_beyond_the_cell_eV": 0.33, "states": [{"charge": 0, "net_spin_μB": 0, "structure_in_HSE06": "One C lies 0.47 Å from a 4-fold site of Si, with 2 O at 1.32 to 1.33 Å and 1 C at 1.35 Å. One C lies 0.93 Å from a 4-fold site of Si, with 1 C at 1.35 Å, 1 O at 1.38 Å and 1 Si at 1.89 Å. A 2-fold site of O is empty, 1.85 Å from the C and 1.31 Å from the C. Those two atoms are 1.35 Å apart.", "relaxation_energy_eV": {"HSE06": 1.82, "DD-r²SCAN": 2.05, "HISS": 1.97, "r²SCAN": 1.76}, "phonon_energy_meV": {"HSE06": 29, "DD-r²SCAN": 30, "HISS": 29, "r²SCAN": 28}, "Huang_Rhys_factor": {"HSE06": 55.0, "DD-r²SCAN": 60.0, "HISS": 59.0, "r²SCAN": 55.0}}, {"charge": -1, "net_spin_μB": 1, "structure_in_HSE06": "One C lies 0.44 Å from a 4-fold site of Si, with 2 O at 1.37 to 1.41 Å and 1 C at 1.40 Å. One C lies between the sites, with 1 C at 1.40 Å, 1 O at 1.45 Å and 1 Si at 1.80 Å. A 2-fold site of O is empty, 1.94 Å from the C and 1.34 Å from the C. Those two atoms are 1.40 Å apart.", "relaxation_is_a_rough_one_from_an_extended_curve_in": "HSE06 and r²SCAN", "relaxation_energy_eV": {"HSE06": 1.6, "DD-r²SCAN": 1.68, "HISS": 1.6, "r²SCAN": 1.67}, "phonon_energy_meV": {"HSE06": 31, "DD-r²SCAN": 33, "HISS": 32, "r²SCAN": 31}, "Huang_Rhys_factor": {"HSE06": 43.0, "DD-r²SCAN": 44.0, "HISS": 42.0, "r²SCAN": 47.0}}], "electron_capture": {"reaction": "C_O–C_Si(0) + e⁻ → C_O–C_Si(-1)", "centre": "neutral", "energy_released_eV": {"HSE06": 0.56, "DD-r²SCAN": 1.62, "HISS": 0.95, "r²SCAN": 0.35}, "barrier_rests_on_an_extended_curve_in": "r²SCAN", "barrier_on_the_curves_eV": {"DD-r²SCAN": 0.0}, "Marcus's_barrier_eV": {"HSE06": 0.19, "DD-r²SCAN": 0.01, "HISS": 0.1, "r²SCAN": 0.27}, "absorbed_light_that_frees_the_carrier_eV": {"HSE06": 2.38, "DD-r²SCAN": 3.66, "HISS": 2.92, "r²SCAN": 2.12}, "doubts_on_the_cross_section": "A value over 8.7e-14 cm² passes what s-wave scattering allows at 300 K, so it only shows that the capture is very fast.", "direct_multiphonon_cross_section_at_300_K_cm²": {"HSE06": 1.3e-17, "DD-r²SCAN": 8.9e-14, "HISS": 1e-15, "r²SCAN": 8.2e-19}, "its_range_among_the_hybrids_in_decades": 3.8, "in_HSE06": {"coupling_eV_per_u½Å": 0.046, "coupling_taken_at": "C_O–C_Si(-1)", "Sommerfeld_factor_at_300_K": 1.0, "coefficient_at_300_K_cm³_per_s": 2.1e-10, "cross_section_cm²": {"150 K": 1e-19, "450 K": 9e-17}, "its_activation_energy_near_300_K_eV": 0.14}}, "hole_capture": {"reaction": "C_O–C_Si(-1) + h⁺ → C_O–C_Si(0)", "centre": "attractive", "energy_released_eV": {"HSE06": 7.26, "DD-r²SCAN": 8.96, "HISS": 8.02, "r²SCAN": 6.25}, "barrier_on_the_curves_eV": {"HSE06": "over 2.5", "DD-r²SCAN": "over 2.5", "HISS": "over 2.5", "r²SCAN": "over 2.5"}, "Marcus's_barrier_eV": {"HSE06": "over 2.5", "DD-r²SCAN": "over 2.5", "HISS": "over 2.5", "r²SCAN": "over 2.5"}, "emitted_light_eV": {"HSE06": 5.44, "DD-r²SCAN": 6.92, "HISS": 6.05, "r²SCAN": 4.49}, "its_width_at_0_K_eV": {"HSE06": 0.64, "DD-r²SCAN": 0.67, "HISS": 0.66, "r²SCAN": 0.65}, "doubts_on_the_cross_section": "In HSE06 the capture releases over three times its relaxation energy, where one vibration gives far too little, and other routes usually take over. An attractive centre often captures much faster through its hydrogen-like states.", "direct_multiphonon_cross_section_at_300_K_cm²": {"HSE06": "under 1e-24", "DD-r²SCAN": "under 1e-24", "HISS": "under 1e-24", "r²SCAN": "under 1e-24"}, "in_HSE06": {"coupling_eV_per_u½Å": 0.017, "coupling_taken_at": "C_O–C_Si(-1)", "Sommerfeld_factor_at_300_K": 63.0}}, "agreement_between_methods": {"the_level_lies": {"in the gap's upper half": "HSE06, DD-r²SCAN, HISS and r²SCAN"}, "the_lower_barrier_on_the_curves_is": {"the electron's": "HSE06, DD-r²SCAN, HISS and r²SCAN"}, "the_electron's_capture_is": {"not inverted": "HSE06, DD-r²SCAN, HISS and r²SCAN"}, "the_hole's_capture_is": {"inverted": "HSE06, DD-r²SCAN, HISS and r²SCAN"}, "range_of_λ_among_the_hybrids_as_percent_of_its_mean": 9}, "atoms_in_HSE06": {"orbital_that_takes_the_carrier": "By Löwdin's projections at x = 0.5 and one k-point, which can make like atoms differ, it has 38% on C1 (mostly p), 21% on C2 (mostly p), 11% on Si1 (mostly p) and 6% on O2 (mostly p), and 1% on the half of the atoms that is furthest from the defect.", "bonds_and_near_distances_that_change_most_Å_from_0_to_-1": ["Si1–C2 1.886 → 1.803", "C1–O2 1.331 → 1.406", "O3–C2 1.384 → 1.447", "O1–C1 1.324 → 1.371", "C1–C2 1.354 → 1.400", "Si2–O2 1.634 → 1.596"], "columns": "atom | place at x = 0, in Å from the defect's middle | move to x = 1, in Å | moments at x = 0 and 1, in μB | Bader charges likewise", "nearest_atoms": ["C1 | -0.57 -0.05 -0.81 | -0.15 -0.07 0.06 | 0.00 0.45 | 1.24 0.96", "C2 | -0.31 -0.21 0.51 | 0.03 -0.15 0.04 | 0.00 0.14 | -0.12 -0.52", "Si1 | 1.37 -0.37 1.34 | -0.04 0.05 0.01 | 0.00 0.08 | 3.25 3.19", "O1 | 0.08 -0.63 -1.80 | -0.20 -0.06 -0.04 | 0.00 0.08 | -1.46 -1.47", "O2 | -1.61 0.69 -1.20 | 0.46 0.50 0.14 | 0.00 0.09 | -1.46 -1.45", "O3 | -1.36 0.09 1.36 | 0.00 -0.20 0.12 | 0.00 0.03 | -1.45 -1.46", "O4 | 2.62 -0.47 0.32 | 0.01 0.01 0.04 | 0.00 0.00 | -1.68 -1.68", "Si2 | -2.15 1.84 -2.22 | 0.10 0.07 0.06 | 0.00 0.02 | 3.35 3.34", "O5 | -0.97 2.57 -3.06 | -0.11 0.04 -0.21 | 0.00 0.00 | -1.67 -1.68", "O6 | -3.16 1.07 -3.20 | 0.12 -0.17 0.26 | 0.00 0.00 | -1.67 -1.68"]}, "curves_in_HSE06": {"columns": "x | Q in u½Å | the cell's energy in eV above its own minimum, of C_O–C_Si(0) | of C_O–C_Si(-1). Brackets mark a point that the curve leaves out, as one charge's electrons are changing their state there or before it, and a dash one that wasn't obtained.", "points": ["-0.93 | -4.33 | 2.580 | –", "-0.69 | -3.23 | 1.401 | –", "-0.48 | -2.22 | 0.623 | –", "-0.28 | -1.31 | 0.201 | (1.311)", "0.00 | 0.00 | 0.000 | (1.025)", "0.17 | 0.78 | 0.052 | (0.881)", "0.33 | 1.55 | 0.186 | 0.692", "0.50 | 2.33 | 0.381 | 0.466", "0.67 | 3.10 | 0.646 | 0.241", "0.83 | 3.88 | 1.005 | 0.068", "1.00 | 4.66 | 1.489 | 0.000", "1.25 | 5.80 | 2.470 | 0.172", "1.46 | 6.78 | 3.564 | 0.604", "1.69 | 7.88 | 5.039 | 1.389", "1.95 | 9.09 | 6.915 | 2.581"]}, "host_crystal": {"primitive_cell_Å": ["4.9192 0.0000 0.0000", "-2.4596 4.2602 0.0000", "0.0000 0.0000 5.4160"], "supercell_matrix": [[-2, 1, 0], [-2, -3, 0], [2, 1, 2]], "nearest_image_Å": 13, "means_over_directions_in_r²SCAN": {"optical_permittivity": 2.4, "static_permittivity": 4.5, "mean_longitudinal_optical_phonon_meV": 124}, "masses_of_one_band_and_valley_in_HSE06": {"electron": {"density_of_states": 0.49, "harmonic_mean": 0.49}, "hole": {"density_of_states": 4.2, "harmonic_mean": 3.0}}}, "notes_on_the_results": {"notes_with_values_in_HSE06_unless_they_name_another_method": ["At the other charge's structure C_O–C_Si(0) has a lower electronic state than the one whose values are given: by 0.18 eV in DD-r²SCAN (net spin 0 μB) and 0.08 eV in HISS (net spin 0 μB).", "This C_O–C_Si(-1) lies 1.10 eV above the lowest that was found at that charge, and so is metastable. The level between the two charges' lowest states is at 6.16 eV from the valence band's edge.", "In C_O–C_Si(-1), C has left its site.", "C_O–C_Si(-1) is never the lowest charge if another defect of the same atoms counts at -2 (a negative U), by at least 0.19 eV: 0 and -2 are equal at 5.97 eV from the valence band's edge.", "In HSE06, DD-r²SCAN, HISS and r²SCAN an atom moves by over 0.6 Å, so one straight vibration describes the change only roughly.", "A level that involves a strongly relaxed state can depend on the cell. "]}, "run_times": ["HSE06 relaxation and search for lower electronic states in our DFT code, 4 runs (144 atoms): 19 to 50 s each on one H100.", "HSE06 in our DFT code: both charges' relaxations, the points of both curves, and the searches for lower electronic states (144 atoms): 129 s on one H100.", "HSE06 relaxation of the perfect supercell, and band edges in the primitive cell, in our DFT code (144 atoms): 15 s on one H200.", "HSE06 electron–phonon couplings with the band edges in our DFT code (144 atoms): 101 s on one H100.", "DD-r²SCAN in our DFT code: both charges' relaxations, the points of both curves, and the searches for lower electronic states (144 atoms): 202 s on one H100.", "DD-r²SCAN relaxation of the perfect supercell, and band edges in the primitive cell, in our DFT code (144 atoms): 14 s on one H200.", "HISS in our DFT code: both charges' relaxations, the points of both curves, and the searches for lower electronic states (144 atoms): 183 s on one H100.", "HISS relaxation of the perfect supercell, and band edges in the primitive cell, in our DFT code (144 atoms): 24 s on one H200.", "r²SCAN in our DFT code: both charges' relaxations, the points of both curves, and the searches for lower electronic states (144 atoms): 664 s on 32 vCPUs (AMD EPYC 9755).", "r²SCAN relaxation of the perfect supercell, and band edges in the primitive cell, in our DFT code (144 atoms): 10 s on 32 vCPUs (AMD EPYC)."]}